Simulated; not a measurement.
{"formula": "Ba2SrO3", "space_group": "Immm", "property": "point defect", "of": {"defect": "La on Sr's site"}, "method": {"name": "r²SCAN supercell at one k-point, searched from several starting structures in PBEsol, corrected for its size, and set against HSE06's band edges", "program": "VASP 6.6.1, with our DFT code for the band edges and the permittivity, and pydefect 0.10.1 for the correction", "known_error": "Twenty donors' levels were 0.15 eV from measured ones on average, but the seven deeper than 0.1 eV were 0.4 off and the worst 1.4; formation energies were 0.5 eV off for Schottky and Frenkel pairs, nearly all in halides, and a like calculation of neutral oxygen vacancies was 0.8 eV off."}, "notes": ["Charges from +1 to −1 were calculated, in a supercell of 54 atoms whose images lie 11.4 Å apart. There, at one mean-value k-point, away from Γ, VASP relaxed ten defect structures with PBEsol, and then, with r²SCAN, the best at each charge that the defect held. A relaxation stops, often at its first step in the second functional, once it is predicted to gain under 4 meV more in the first or 8 meV in the second, and that gain is counted. One that runs out of steps may have up to 50 meV left. The size correction (after Kumagai and Oba) uses a static permittivity of 35 to 44 by axis.", "The remaining notes are on the crystal's structure and ground state.", "The gap in r²SCAN is typically 20 to 30% too narrow, by our tests."], "caution": "Some of these results are doubtful; see the notes after them.", "structure": {"cell": {"a": 3.813, "b": 5.417, "c": 11.556}, "sites": [["Ba", "4i", 0, 0, 0.3346], ["Sr", "2a", 0, 0, 0], ["O", "2d", 0.5, 0, 0.5], ["O", "4j", 0.5, 0, 0.154]], "relaxed_in": "r²SCAN", "starting_structure": "a calculated one from the Alexandria database"}, "values": {"host_band_gap_eV": 3.54, "stable_charges": [1, 0], "further_charges_may_be_stable": true, "transition_levels": [{"charges": "+1/0", "above_valence_band_eV": 3.54, "below_conduction_band_eV": 0.0, "kind": "shallow donor"}], "formation_energy_with_fermi_level_at_valence_band_top_eV": {"+1": -3.48, "0": 0.06}, "formation_energy_with_fermi_level_in_mid_gap_eV": -1.71, "growth_for_these_energies": {"favours_the_defect": "most", "chemical_potentials_from_elements_at_0_K_eV": {"La": -1.06, "Sr": -0.49}, "in_equilibrium_with": ["the phases into which the crystal would decompose, in its place", "solid BaO from the Materials Project", "solid SrO from the Materials Project", "solid Ba₂O from our own calculations", "solid BaLa₂O₄ from the Materials Project"]}}, "ground_state": {"method": "r²SCAN", "program": "our DFT code", "energy_above_hull_meV_per_atom": 21, "magnetic_order": "none"}, "notes_on_the_results": {"notes": ["Aligned by the mean electrostatic potential, HSE06's valence-band top lies 0.74 eV below r²SCAN's, and its conduction-band bottom 0.31 eV above r²SCAN's, whose gap is 2.50 eV with the supercell's settings. Unless it is said below, a deep level stays put while those edges move, so its depth changes by that edge's shift.", "The level (+1/0) is shallow: no deeper state of its electron was found by a search that began in PBEsol, and a hydrogen-like model with a calculated band mass of 0.49 free-electron masses binds it by under 0.01 eV.", "At a charge of +1, it has 6 O at 2.48 to 2.53 Å, where Sr had 6 O at 2.61 to 2.71 Å.", "These energies put the crystal 21 meV per atom above its competing phases of other formulas, which is within the functional's error, so it is taken as level with them, which narrows the chemical potentials' range or fixes them.", "Where La has a partly filled d or f shell, its levels are less sure, since r²SCAN misplaces such a shell. At a charge of −1 the extra electrons spread widely from each of the search's usual starting structures that settled in PBEsol, whose conduction band lies too low. So four distorted starting structures were relaxed again at a k-point where that band lies 0.24 eV higher. None gave a settled structure with those electrons localised in the gap. A DX centre isn't ruled out.", "O₂ is taken as no richer than at 1000 K and 1 bar, and all else is at 0 K. With the Fermi level less than 3.48 eV above the valence-band top its energy is below zero, so it would form until it had pushed the Fermi level back.", "Only the nearest neighbours are listed, so longer bonds may be left out. HSE06 often makes so wide a gap too narrow, by a few tenths of an eV or, in the widest, by over 2 eV, so levels may lie further from one edge or both than is given, and one just inside the true gap may be missed. The edges' error also passes into the formation energies of charged states, and of those with a shallow or localised carrier.", "Another form of this crystal is 2 meV per atom lower, so this one may be unstable to a distortion that this supercell can't hold."]}, "run_times": {"this_property": ["Our DFT code, r²SCAN single point (6 atoms, 72 k-points): 7 s on 4 vCPUs (AMD EPYC).", "Our DFT code, HSE06 single point (6 atoms, 72 k-points): 13 s on 16 vCPUs (AMD EPYC).", "Our DFT code, r²SCAN single point with band energies (6 atoms, 144 k-points, bands at 4 k-points): 7 s on 4 vCPUs (AMD EPYC).", "Our DFT code, r²SCAN DFPT Γ-point phonons, permittivity and Born charges with their ground state (6 atoms, 128 k-points, further k-points of its own for the field's response): 13 s on 16 vCPUs (AMD EPYC).", "pydefect, finite-size charge corrections, 10 runs: 2 s each on 4 vCPUs, summing to 20 s.", "Its runs, timed or not, include those on the perfect crystal, and any on an element, but not those behind its hull of competing phases."]}}